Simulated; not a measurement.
{"formula": "Mg3Ir4Al", "space_group": "P4/mmm", "property": "electric field gradients and quadrupole couplings", "method": {"name": "r²SCAN", "program": "dft", "known_error": "These runs use's own PAW data, which differ from the ground state's."}, "notes": ["The gradients are for atoms at rest. Vzz is the tensor's principal value of largest size. A coupling is the size of eQVzz/h, for the isotope's tabulated quadrupole moment Q (Stone, IAEA, INDC(NDS)-0833, 2021). A site's number counts its element's sites in the structure's order.", "Spin–orbit coupling is left out, which can move the gradients at and beside Ir. In our tests it moved some heavy elements' by next to nothing, and Bi's in Bi₂Se₃ by over half."], "caution": "Some of these results are doubtful; see the notes after them.", "values": {"sites": {"Mg1": {"Vzz_1e21_V_per_m2": -0.03}, "Mg2": {"Vzz_1e21_V_per_m2": 0.11, "asymmetry": 0.0, "isotope": "25Mg", "quadrupole_coupling_size_MHz": 0.519, "highest_NQR_line_MHz": 0.156}, "Ir1": {"Vzz_1e21_V_per_m2": 1.21, "asymmetry": 0.0, "Vzz_axis": "along c", "isotope": "191Ir", "quadrupole_coupling_size_MHz": 23.8, "highest_NQR_line_MHz": 11.9}, "Ir2": {"Vzz_1e21_V_per_m2": 0.74, "asymmetry": 0.0, "Vzz_axis": "along c (towards a neighbouring Ir)", "isotope": "191Ir", "quadrupole_coupling_size_MHz": 14.7, "highest_NQR_line_MHz": 7.34}, "Al": {"Vzz_1e21_V_per_m2": -0.42, "asymmetry": 0.0, "isotope": "27Al", "quadrupole_coupling_size_MHz": 1.48, "highest_NQR_line_MHz": 0.444}}}, "structure": {"cell": {"a": 3.04, "c": 12.444}, "sites": [["Mg", "1a", 0, 0, 0], ["Mg", "2g", 0, 0, 0.2538], ["Ir", "2h", 0.5, 0.5, 0.1279], ["Ir", "2h", 0.5, 0.5, 0.3846], ["Al", "1b", 0, 0, 0.5]], "relaxed_in": "r²SCAN", "starting_structure": "a calculated one from the Alexandria database"}, "ground_state": {"method": "r²SCAN", "program": "dft", "energy_above_hull_meV_per_atom": 57, "magnetic_order": "none"}, "notes_on_the_results": {"notes": ["At Ir2, a coarser mesh of k-points changes the gradient by 11%.", "By Löwdin's projections in the DFT code, Ir1's d orbitals hold 8.56 electrons, and dxy + dx²−y² − (dxz + dyz)/2 − dz² is −0.06, with z along the axis of Vzz; Ir2's d orbitals hold 8.36 electrons, and dxy + dx²−y² − (dxz + dyz)/2 − dz² is −0.02, with z along the axis of Vzz. These counts move charge from anions to cations, so they compare only between sites with like neighbours, and to about 0.03 electron. A positive imbalance makes Vzz more positive, but uneven p orbitals, which aren't counted, often outweigh it.", "The gradient at Ir1 and Ir2 is less sure than the known error says.", "At Mg1, Mg2 and Al, a coarser mesh of k-points may change the gradient by up to a quarter, or by 0.04 × 10²¹ V/m² where it is small.", "At Mg1 the asymmetry comes out as 0.00, and 25Mg's coupling and highest NQR line as 0.153 and 0.046 MHz. Only Vzz is given as a value, and it shows only that the gradient is near zero, since in a metal so small a one may be mostly the k-mesh's noise."]}, "run_times": {"this_property": ["r²SCAN single point with electric field gradients (8 atoms, 3,528 k-points): 41 s on 4 vCPUs (Intel Xeon).", "r²SCAN single point with electric field gradients on a coarser k-mesh as a check (8 atoms, 1,734 k-points): 98 s on 4 vCPUs (Intel Xeon).", "r²SCAN single point (8 atoms, 768 k-points): 14 s on 4 vCPUs (AMD EPYC).", "Together these used 10 vCPU-minutes."]}}